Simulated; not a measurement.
{"formula": "Na2LiAgSe2", "space_group": "Ibam", "property": "electric field gradients and quadrupole couplings", "method": {"name": "r²SCAN", "program": "dft", "known_error": "In our tests on 74 crystals, 83 quadrupole couplings of various elements lay typically 10% from the measured ones, and within 25% four times in five, though small ones can be far off."}, "notes": ["The gradients are for atoms at rest. Vzz is the tensor's principal value of largest size. A coupling is the size of eQVzz/h, for the isotope's tabulated quadrupole moment Q (Stone, IAEA, INDC(NDS)-0833, 2021).", "The remaining notes are on the crystal's structure and ground state.", "r²SCAN puts Cu's and Ag's filled d levels too high, so such a compound's gap is typically 0.6 to 1.1 eV too narrow, and can close."], "structure": {"cell": {"a": 5.99, "b": 14.08, "c": 5.941}, "sites": [["Na", "8j", 0.2333, 0.3265, 0], ["Li", "4a", 0, 0, 0.25], ["Ag", "4b", 0.5, 0, 0.25], ["Se", "8j", 0.2289, 0.1179, 0]], "relaxed_in": "r²SCAN", "starting_structure": "a calculated one from the Alexandria database"}, "values": {"sites": {"Na": {"Vzz_1e21_V_per_m2": 0.126, "asymmetry": 0.07, "Vzz_axis": "at 52° to its shortest bond (to Se)", "isotope": "23Na", "quadrupole_coupling_size_MHz": 0.317, "highest_NQR_line_MHz": 0.159}, "Li": {"Vzz_1e21_V_per_m2": -0.045, "asymmetry": 0.34, "isotope": "7Li", "quadrupole_coupling_size_MHz": 0.043, "highest_NQR_line_MHz": 0.022}, "Ag": {"Vzz_1e21_V_per_m2": -0.47, "asymmetry": 0.31}, "Se": {"Vzz_1e21_V_per_m2": 11.0, "asymmetry": 0.47}}}, "ground_state": {"method": "r²SCAN", "program": "dft", "energy_above_hull_meV_per_atom": 0, "magnetic_order": "none"}, "notes_on_the_results": {"notes": ["Among the atoms of Na, Vzz lies along 2 different directions."]}, "run_times": {"this_property": ["r²SCAN single point with electric field gradients (12 atoms, 147 k-points): 19 s on 4 vCPUs (Intel Xeon)."]}}